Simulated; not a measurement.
{"formula": "Fe3Ni2Ir", "space_group": "Cmmm", "property": "magnetic ground state among collinear orders", "method": {"name": "r²SCAN", "program": "dft", "known_error": "On metals of V to Ni other than oxides and halides in our tests, it told rightly whether a magnet has a net moment or is an antiferromagnet in 82 of 96, made strong magnets' net moments 14% too large on average, and gave moments to 13 of 22 that have no magnetic order. Its competing phases and elements may have used any of our builds. Put on one zero, their energies agreed within 0.13 meV per atom in nine of ten, but about one magnetic run in fifty ended in another state."}, "notes": ["The moments are spins alone, and a site's is that within a sphere whose radius is about 0.4 of its atom's shortest bond.", "A label such as Fe1 counts that element's sites, in the structure's order.", "The values with spin–orbit coupling rest on a further run, with no atom moved and the spins started along c. All the others leave it out.", "r²SCAN puts the magnetic metals Cr, Fe and Co too low in energy beside many of their compounds, so one that has been made can seem unstable, most of all where that element is among its competing phases.", "Plain r²SCAN's moments in the antiferromagnetic metals that we tested were about right where the measured ones are large, but 1 to 2 μB too high where those are about 2 μB or less. Plain r²SCAN also gives moments, small or large, to many metals that have no magnetic order."], "caution": "Some of these results are doubtful; see the notes after them.", "values": {"magnetic_order": "antiferromagnetic", "kind_of_order_is_decided_in_this_method": true, "net_moment_μB_per_formula_unit": 0.0, "site_moments_μB": {"Fe1": [2.95, -2.95], "Fe2": [3.0, -3.0], "Ni1": [0.88, -0.88], "Ni3": [0.83, -0.83]}, "with_spin_orbit": {"sizes_of_spin_moments_μB": {"Fe": 2.97, "Ni": {"from": 0.0, "to": 0.89}}}, "without_it_on_the_same_k_points": {"sizes_of_spin_moments_μB": {"Fe": 2.98, "Ni": {"from": 0.0, "to": 0.89}}}, "list_of_orders": [{"order": "the ground state's order (spins opposed in none of the Fe1–Fe2 pairs at 2.58 Å, none of the Fe2–Fe2 pairs at 2.63 Å, none at 3.40 Å and 1/3 of the Fe1–Fe1 pairs at 3.69 Å)", "energy_meV_per_magnetic_atom": -4.2}, {"order": "parallel spins", "energy_meV_per_magnetic_atom": 0}, {"order": "spins opposed in none of the Fe1–Fe2 pairs at 2.58 Å, all of the Fe2–Fe2 pairs at 2.63 Å, none at 3.40 Å and none of the Fe1–Fe1 pairs at 3.69 Å", "energy_meV_per_magnetic_atom": 47}, {"order": "spins opposed in all of the Fe1–Fe2 pairs at 2.58 Å, all of the Fe2–Fe2 pairs at 2.63 Å, all at 3.40 Å and 1/3 of the Fe1–Fe1 pairs at 3.69 Å", "energy_meV_per_magnetic_atom": 73}]}, "structure": {"cell": {"a": 3.651, "b": 10.927, "c": 7.156}, "sites": [["Fe", "4k", 0, 0, 0.2397], ["Fe", "8n", 0, 0.335, 0.2396], ["Ni", "2b", 0.5, 0, 0], ["Ni", "2c", 0.5, 0, 0.5], ["Ni", "4i", 0, 0.167, 0], ["Ir", "4j", 0, 0.1601, 0.5]], "relaxed_in": "r²SCAN", "starting_structure": "a calculated one from the Alexandria database"}, "ground_state": {"method": "r²SCAN", "program": "dft", "energy_above_hull_meV_per_atom": 73}, "notes_on_the_results": {"notes": ["By their coarse meshes of k-points, the list's energies can be several meV off.", "Spins are parallel out to 3.66 Å, and opposed in all of the Fe1–Fe1 pairs at 3.73 Å and in all of the Fe2–Fe2 pairs at 3.73 Å. The spins form (001) layers 1.7 to 3.7 Å apart, three up and three down.", "This is the lowest state found from 28 collinear starts. The list's distances and energies, per magnetic atom, are from rougher runs with fewer k-points, on the structure relaxed from parallel spins. With the two compared states relaxed and with the full k-points, this state lies 6.2 meV per magnetic atom below parallel spins. The list leaves out further states, from +74 up. The atoms that count as magnetic here are all of the Fe and 3/4 of the Ni."]}}